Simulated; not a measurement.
{"formula": "MnTaSe4", "space_group": "C2/m", "property": "band gap", "method": {"name": "HSE06, without phonons or spin–orbit coupling", "program": "dft", "known_error": "In our tests HSE06 left no gap in two magnets that are measured to have one of about 1 eV or more."}, "notes": ["The calculation keeps the crystal's symmetry, so it could miss a gap that needs orbitals or charges to order, or atoms to pair.", "Spin–orbit coupling, which is left out, can open a gap in a partly filled 4d or 5d shell.", "The remaining notes are on the crystal's structure and ground state.", "Without a U, r²SCAN+rVV10 can turn an insulating sulfide or selenide with moments into a metal, as r²SCAN did GaV₄S₈ in our tests, though most such metals had no gap in HSE06 either.", "r²SCAN+rVV10 can give a metal moments that are too large, or that the real one lacks, and can choose the wrong order."], "structure": {"cell": {"a": 13.567, "b": 3.583, "c": 6.21, "beta": 116.84}, "sites": [["Mn", "2a", 0, 0, 0], ["Ta", "2d", 0, 0.5, 0.5], ["Se", "4i", 0.1262, 0, 0.7978], ["Se", "4i", 0.3758, 0, 0.7082]], "relaxed_in": "r²SCAN+rVV10", "starting_structure": "a calculated one from the Alexandria database"}, "values": {"band_gap_eV": 0.0}, "ground_state": {"method": "r²SCAN+rVV10", "program": "dft", "energy_above_hull_meV_per_atom": 24, "band_gap_eV": 0.0, "band_gap_with_spin_orbit_eV": 0.0, "magnetic_order": "ferromagnetic"}, "notes_on_the_results": {"notes": ["It isn't counted as a half-metal in HSE06: the minority spin has a gap of 0.19 eV, but the Fermi level lies at or beyond its upper edge."]}, "run_times": {"this_property": ["HSE06 single point with band energies, 2 runs (6 atoms, 135 k-points, bands at 12 k-points, spin-polarised): 70 to 84 s each on 16 vCPUs (AMD EPYC).", "PBEsol+U single point, 6 runs (6 atoms, 16 k-points, spin-polarised): 5 to 8 s each on 4 vCPUs (AMD EPYC), summing to 38 s.", "PBEsol+U search for the lowest filling of the orbitals (6 atoms, 16 k-points, spin-polarised, light settings): 25 s on 4 vCPUs (AMD EPYC).", "Together these used 45 vCPU-minutes."]}}